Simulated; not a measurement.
{"formula": "C8H12Li2N2O13", "space_group": "P2_1/m", "property": "orbital make-up of the electronic states", "method": {"name": "r²SCAN+rVV10, with Löwdin's projections of the states", "program": "our DFT code", "known_error": "In our tests on 61 crystals, our DFT code and VASP agreed within 0.05 eV on a centre and 1 point on a share nine times in ten, but another choice of orbitals often changes a share by 10 to 60% of itself, and typically moves a centre by 0.1 eV, or by 0.3 for an early metal's d and 0.7 for a metal's p."}, "notes": ["Our DFT code projects the states on free atoms' orbitals, made orthogonal by Löwdin's method, and our own script averages over energy, so counts and shares are approximate.", "A shell's centre is the mean energy of the middle 80% of its filled states, over all its element's atoms, and its marks are the means around their 10% and 90% points. Its count includes its share of the bonds, so a formally empty shell has one too.", "What a shell has below the lowest energy that is counted, as in the 2s bands of N, O and F, is left out, so its count can be short.", "Energies are from the valence-band top, and states are counted down to −12 eV. A shell may have gaps between its marks, so its centre is a mean and needn't be a level. Weight in a distant band can pull a mark far out, and the centre too.", "The shares of the highest filled and the lowest empty state are means over any states that are degenerate with them. Those within 0.3 eV can differ, since a flatter band nearby can outweigh that state.", "The rest of the states lies in shells that aren't named, such as most elements' outer s, or in no orbital, as between the atoms. Most metals' empty p shells aren't projected on, so their neighbours' counts and shares take in part of that weight.", "The remaining notes are on the crystal's structure and ground state.", "The gap in r²SCAN+rVV10 is typically 20 to 30% too narrow, by our tests."], "structure": {"cell": {"a": 6.543, "b": 11.661, "c": 8.536, "beta": 99.93}, "sites": [["Li", "2e", 0.1259, 0.25, 0.4483], ["Li", "2e", 0.6645, 0.25, 0.4406], ["C", "4f", 0.1733, 0.0469, 0.9102], ["C", "4f", 0.256, 0.1505, 0.0103], ["C", "4f", 0.3882, 0.1506, 0.1597], ["C", "4f", 0.4879, 0.0519, 0.2627], ["O", "2e", 0.4357, 0.25, 0.5849], ["O", "2e", 0.9117, 0.25, 0.2374], ["O", "2e", 0.9213, 0.25, 0.6016], ["O", "4f", 0.0666, 0.0641, 0.7788], ["O", "4f", 0.1594, 0.0857, 0.4214], ["O", "4f", 0.2192, 0.5537, 0.9656], ["O", "4f", 0.3823, 0.5757, 0.6204], ["O", "4f", 0.4383, 0.5526, 0.2212], ["N", "2e", 0.196, 0.25, 0.9416], ["N", "2e", 0.4489, 0.25, 0.2265], ["H", "4f", 0.0324, 0.6844, 0.3298], ["H", "4f", 0.0605, 0.0372, 0.3525], ["H", "4f", 0.1297, 0.6835, 0.8292], ["H", "4f", 0.2372, 0.0334, 0.4986], ["H", "4f", 0.3305, 0.5552, 0.1061], ["H", "4f", 0.4685, 0.1835, 0.6533]], "relaxed_in": "r²SCAN+rVV10", "starting_structure": "a measured one from the Crystallography Open Database"}, "values": {"filled_shells": {"C 2p": {"electrons_per_atom": 2.1, "centre_eV": -5.75, "lower_mark_eV": -9.9, "upper_mark_eV": -1.1}, "O 2p": {"electrons_per_atom": 4.8, "centre_eV": -3.04, "lower_mark_eV": -7.2, "upper_mark_eV": -0.5}, "N 2p": {"electrons_per_atom": 3.3, "centre_eV": -3.21, "lower_mark_eV": -7.8, "upper_mark_eV": -0.2}, "H 1s": {"electrons_per_atom": 0.4, "centre_eV": -6.49, "lower_mark_eV": -9.1, "upper_mark_eV": -3.5}}, "shares_within_0.3_eV_of_the_valence_band_top_percent": {"O 2p": 69, "N 2p": 18, "C 2p": 8, "the rest": 6}, "shares_within_0.3_eV_of_the_conduction_band_bottom_percent": {"C 2p": 59, "O 2p": 20, "N 2p": 18, "the rest": 3}, "shares_of_the_highest_filled_state_percent": {"O 2p": 47, "N 2p": 29, "C 2p": 14, "the rest": 9}, "shares_of_the_lowest_empty_state_percent": {"C 2p": 73, "O 2p": 25, "the rest": 3}}, "ground_state": {"method": "r²SCAN+rVV10", "program": "our DFT code", "energy_above_hull_meV_per_atom": 116, "magnetic_order": "none"}, "notes_on_the_results": {"notes": ["The remaining notes are on the crystal's structure and ground state.", "Its volume ends 7% smaller than in the measured structure from which it began. The calculation leaves out thermal and zero-point expansion."]}, "run_times": {"this_property": ["Our DFT code, r²SCAN+rVV10 single point with density of states (74 atoms, 36 k-points, 315-point k-mesh for the density of states): 2.3 min on 16 vCPUs (AMD EPYC)."]}}